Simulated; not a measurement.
{"formula": "SrPd2Al9", "space_group": "I4_1/amd", "property": "surface energy and work function", "of": {"face": "(1 0 0)", "terminations": ["SrPdAl, with 2 Al at 1.33 Å beneath it as cut", "2 Al, with 2 Al at 0.86 Å and Pd at 1.37 Å beneath it as cut"]}, "method": {"name": "r²SCAN on a slab", "program": "dft", "known_error": "In our r²SCAN tests, work functions were 0.2 eV too low on average and up to 0.7 (37 faces of 16 crystals), and five elements' mean surface energies within 21% of measurement; compounds' are untested."}, "notes": ["The surface stress is rough: in our test on one face of a metal, it went from 0.8 to 1.9 N/m with the mesh and the thickness.", "The cut breaks 20.7 Sr–Al (3.38 to 3.50 Å), 15.5 Al–Al (2.65 to 2.89 Å), 12.9 Pd–Al (2.62 to 2.84 Å) and 2.6 Sr–Pd (3.81 Å) bonds per nm², for the two new faces together.", "The slab's two sides differ, so its energy and stress are their means, and any pair of numbers is in the order of the terminations.", "The slab is bare and stoichiometric. A learned potential (PET-OMat) chose its cut and starting positions, from which r²SCAN relaxed it, with its middle held. A reconstruction may have been missed, and no other thickness was tried."], "values": {"mean_surface_energy_J_per_m2": 0.92, "work_function_eV": [3.24, 4.39], "mean_tensile_surface_stress_averaged_over_directions_N_per_m": 2.8, "outer_atoms_move_out_from_slab_middle_A": [{"Sr": 0.0, "Pd": -0.17, "Al": -0.05}, {"Al": 0.08}]}, "structure": {"origin_choice": 2, "cell": {"a": 10.784, "c": 7.174}, "sites": [["Sr", "4a", 0, 0.75, 0.125], ["Pd", "8d", 0, 0, 0.5], ["Al", "4b", 0, 0.25, 0.375], ["Al", "32i", 0.1228, 0.0478, 0.1847]], "relaxed_in": "r²SCAN", "starting_structure": "a calculated one from the Alexandria database", "slab": {"atoms": 48, "thickness_A": 10.8, "surface_cell": {"a": 7.17, "b": 10.78, "gamma": 90.0}}}, "ground_state": {"method": "r²SCAN", "program": "dft", "energy_above_hull_meV_per_atom": 22, "magnetic_order": "none"}, "notes_on_the_results": {"notes": ["Another cut of this face gives 0.95 J/m²."]}, "run_times": {"this_property": ["The learned potential PET-OMat, first guess at the structure, which DFT may not use (24 atoms): 7 s on 4 vCPUs (Intel Xeon).", "The learned potential PET-OMat, screening and relaxations of candidate slabs, 5 runs: from 63 s (at most 112 atoms, 1 face) to 4.2 min (at most 112 atoms, 10 faces) on 16 vCPUs (Intel Xeon), summing to 11 min.", "r²SCAN relaxation in a fixed cell, 7 runs (cell with vacuum): from 47 s (48 atoms, 25 k-points, 6 steps) to 4.1 min (96 atoms, 15 k-points, 5 steps) on 16 vCPUs, summing to 14 min.", "r²SCAN single point, 12 runs: from 21 s (24 atoms, 539 k-points) to 4.0 min (96 atoms, 28 k-points, cell with vacuum) on 16 vCPUs, summing to 21 min.", "Together these used 12 vCPU-hours.", "These runs were for 7 cuts of its faces together."]}}